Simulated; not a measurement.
{"series": "Mg in place of Al at the grain boundaries of RuAl (CsCl type)", "what_changes": "the boundary", "about": "These values are gathered from the members' own records, and the series may have further members that aren't given here. A pair of members is compared in the methods that have both. The methods disagree on it if two put it in opposite orders, each by more than any stated margin, and it's otherwise too close to tell if one is within that margin. Signs are counted likewise. A percentage is null where the mean size is within the margin. Agreement between methods doesn't show that they're right.", "quantities": [{"quantity": "segregation energy, in eV: the guest's lowest form at the boundary less its lowest in the bulk, so negative where it's bound", "methods_and_checks": ["r²SCAN relaxations, from a learned potential's search, with the other methods as single points on those structures, scaled to their own lattices. They're at 0 K, with one guest in a small periodic cell. A guest is kept to its named sort of site, in the bulk too, though it may prefer another. In our tests on 6 cases in conducting compounds, twice the area moved the lowest segregation energy by 0.03 eV on average (3% of the mean size, and at most 0.05 eV), and the change in the work of separation by 0.02 eV on average (2% of the mean size, and at most 0.03 eV). Harder searches on other potentials found a form over 0.05 eV lower, in the bulk or at the boundary, in 1 of 20 random cases, and on the faces in 1 of 20. The wider cells were of NiAl, RuAl and TiN, the searches were in those, ZrN and TaN, and neither had a silicide or an antisite. Too few measurements could be compared to pass or fail our segregation energies in conducting compounds. Against the only one, a loosely measured free energy in NiAl, r²SCAN bound the guest too strongly, by 438% of the measured size."], "members": [{"member": "Σ3 (112)[1-10] symmetric tilt boundary", "note": "In r²SCAN, at the boundary, the cell without the guest is magnetic, which may be an artefact.", "r²SCAN": -0.34, "PBEsol": -0.31, "RPBE": -0.3}, {"member": "Σ5 (310)[001] symmetric tilt boundary", "r²SCAN": -1.07, "PBEsol": -1.05, "RPBE": -0.98}, {"member": "Σ3 (111)[1-10] symmetric tilt boundary", "r²SCAN": -1.07, "PBEsol": -1.0, "RPBE": -0.96}], "agreement": {"margin": 0.05, "all methods": {"on_each_member's_sign": {"agree": 3, "disagree": 0}, "on_each_pair's_order": {"agree": 2, "disagree": 0, "too_close_to_tell": 1}}, "PBEsol against r²SCAN": {"on_each_member's_sign": {"agree": 3, "disagree": 0}, "on_each_pair's_order": {"agree": 2, "disagree": 0, "too_close_to_tell": 1}, "mean_difference": 0.04, "mean_absolute_difference_as_percent_of_the_mean_size": 4.8, "mean_absolute_difference_in_changes_between_members_as_percent_of_their_mean_size": 6.8}, "RPBE against r²SCAN": {"on_each_member's_sign": {"agree": 3, "disagree": 0}, "on_each_pair's_order": {"agree": 2, "disagree": 0, "too_close_to_tell": 1}, "mean_difference": 0.08, "mean_absolute_difference_as_percent_of_the_mean_size": 9.7, "mean_absolute_difference_in_changes_between_members_as_percent_of_their_mean_size": 9.6}}}, {"quantity": "change in the ideal work of separation, in eV for each guest, when the boundary is parted into two free faces, with the guest in its lowest form on or just under either face", "methods_and_checks": ["r²SCAN relaxations, from a learned potential's search, with the other methods as single points on those structures, scaled to their own lattices. They're at 0 K, with one guest in a small periodic cell. A guest is kept to its named sort of site, in the bulk too, though it may prefer another. In our tests on 6 cases in conducting compounds, twice the area moved the lowest segregation energy by 0.03 eV on average (3% of the mean size, and at most 0.05 eV), and the change in the work of separation by 0.02 eV on average (2% of the mean size, and at most 0.03 eV). Harder searches on other potentials found a form over 0.05 eV lower, in the bulk or at the boundary, in 1 of 20 random cases, and on the faces in 1 of 20. The wider cells were of NiAl, RuAl and TiN, the searches were in those, ZrN and TaN, and neither had a silicide or an antisite. Too few measurements could be compared to pass or fail our changes to cohesion in conducting compounds. r²SCAN had the right sign for 0 of 2 guests that mechanical tests find to strengthen NiAl's boundaries, or for 2 of 2 with the guest left where the cut finds it. No other compound was checked."], "members": [{"member": "Σ3 (112)[1-10] symmetric tilt boundary", "note": "In r²SCAN, at the boundary, the cell without the guest is magnetic, which may be an artefact. In r²SCAN, on the faces, the cell without the guest is magnetic, which may be an artefact.", "r²SCAN": -0.83, "PBEsol": -0.76, "RPBE": -0.64}, {"member": "Σ5 (310)[001] symmetric tilt boundary", "note": "In r²SCAN, PBEsol and RPBE, on the faces, the cell without the guest is magnetic, and the guest can change its moments.", "r²SCAN": -0.43, "PBEsol": -0.36, "RPBE": -0.35}, {"member": "Σ3 (111)[1-10] symmetric tilt boundary", "note": "In r²SCAN, PBEsol and RPBE, on the faces, the cell without the guest is magnetic, and the guest can change its moments. So its faces are metastable, and the value of a guest that disturbs them is unsure by up to about 0.8 eV. ", "r²SCAN": -0.43, "PBEsol": -0.53, "RPBE": -0.41}], "agreement": {"margin": 0.05, "all methods": {"on_each_member's_sign": {"agree": 3, "disagree": 0}, "on_each_pair's_order": {"agree": 2, "disagree": 0, "too_close_to_tell": 1}}, "PBEsol against r²SCAN": {"on_each_member's_sign": {"agree": 3, "disagree": 0}, "on_each_pair's_order": {"agree": 2, "disagree": 0, "too_close_to_tell": 1}, "mean_difference": 0.0133, "mean_absolute_difference_as_percent_of_the_mean_size": 14.2, "mean_absolute_difference_in_changes_between_members_as_percent_of_their_mean_size": 42.5}, "RPBE against r²SCAN": {"on_each_member's_sign": {"agree": 3, "disagree": 0}, "on_each_pair's_order": {"agree": 2, "disagree": 0, "too_close_to_tell": 1}, "mean_difference": 0.0967, "mean_absolute_difference_as_percent_of_the_mean_size": 17.2, "mean_absolute_difference_in_changes_between_members_as_percent_of_their_mean_size": 42.5}}}]}